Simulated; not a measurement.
{"formula": "Ba3MnGe2O8", "space_group": "P-3m1", "property": "band gap", "method": {"name": "HSE06, without phonons or spin–orbit coupling", "program": "dft"}, "notes": ["Whether the gap is direct is judged in the zone of the magnetic cell, which is twice as large as the crystal's primitive cell and folds its bands.", "Excitations within a partly filled d shell can absorb light far below this gap.", "The remaining notes are on the crystal's structure and ground state.", "r²SCAN+U can choose the wrong magnetic order, or give one to a crystal that really has none."], "structure": {"cell": {"a": 5.784, "c": 7.429}, "sites": [["Ba", "1a", 0, 0, 0], ["Ba", "2d", "1/3", "2/3", 0.3419], ["Mn", "1b", 0, 0, 0.5], ["Ge", "2d", "1/3", "2/3", 0.779], ["O", "2d", "1/3", "2/3", 0.0103], ["O", "6i", 0.1707, 0.8293, 0.6846]], "relaxed_in": "r²SCAN+U (U = 1.7 eV on Mn)", "starting_structure": "a calculated one from the Alexandria database"}, "values": {"band_gap_eV": 4.44, "gap_type": "direct", "least_direct_gap_eV": 4.44, "sizes_of_the_largest_moments_within_atomic_spheres_μB": {"Mn": 4.28}}, "ground_state": {"method": "r²SCAN+U", "program": "dft", "energy_above_hull_meV_per_atom": 4, "band_gap_eV": 3.57, "magnetic_order": "antiferromagnetic"}, "notes_on_the_results": {"on_the_method": {"known_error": "We have no test on such salts of divalent manganese, and in our tests on ten ionic halides without moments, to which it gave 4 to 6 eV, HSE06 was 1.1 to 2.6 eV narrower than the measured band gap."}}, "run_times": {"this_property": ["HSE06 single point with band energies (28 atoms, 16 k-points, bands at 4 k-points, spin-polarised): 1.7 min on 16 vCPUs (AMD EPYC)."]}}